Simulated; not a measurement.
{"formula": "Sr2Au4Sn3Sb", "space_group": "P-4m2", "property": "Bader charges", "method": {"name": "r²SCAN, with Bader's analysis of the density", "program": "our DFT code", "known_error": "In our tests on over 100 crystals, our DFT code's and VASP's mean charges of an element differed by 0.01 e in the median, and by about 0.3 e at most, in perchlorates, where our DFT code's match a calculation with all the electrons."}, "notes": ["Sites are numbered by element in the order of the structure's list, and are given only where an element's atoms differ by 0.05 e or more.", "A Bader charge is not an oxidation state: in a salt it's usually smaller, and in an alloy it also counts how the atoms share the space.", "Our own script averages the atoms' charges, and gives any maximum of the density on a bond between two like atoms of a non-metal or metalloid to those atoms.", "Electrons between the atoms, as in an electride, count as an atom's unless the density has a maximum there.", "The values leave out spin–orbit coupling."], "structure": {"cell": {"a": 4.763, "c": 11.223}, "sites": [["Sr", "2g", 0, 0.5, 0.2375], ["Au", "1a", 0, 0, 0], ["Au", "1b", 0.5, 0.5, 0], ["Au", "2g", 0, 0.5, 0.6365], ["Sn", "1c", 0.5, 0.5, 0.5], ["Sn", "2g", 0, 0.5, 0.8744], ["Sb", "1d", 0, 0, 0.5]], "relaxed_in": "r²SCAN", "starting_structure": "a calculated one from the Alexandria database"}, "values": {"mean_charges_e": {"Sr": 1.47, "Au": -0.98, "Sn": 0.32, "Sb": 0.01}, "charges_of_unlike_sites_e": {"Au1": -0.91, "Au2": -0.91, "Au3": -1.05}, "mean_basin_volumes_Å3": {"Sr": 20.6, "Au": 28.2, "Sn": 24.3, "Sb": 27.8}}, "ground_state": {"method": "r²SCAN", "program": "our DFT code", "energy_above_hull_meV_per_atom": 47, "magnetic_order": "none"}, "run_times": {"this_property": ["Our DFT code, r²SCAN single point with Bader charges (10 atoms, 384 k-points): 55 s on 4 vCPUs (AMD EPYC)."]}}